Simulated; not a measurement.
{"material": "amorphous SiO₂/largely crystalline HfO₂ with an oxide layer of 75% Be and 25% Ca", "family": "dipole layers between amorphous silica and largely crystalline hafnia", "design": {"dopant": "Be", "codopant": "Ca", "share": 25}, "added_cations_1e14_per_cm2": {"Be": 5.44, "Ca": 1.81}, "method": "Learned potentials made this structure. NEP89 quenched the two films, and PET-MAD relaxed them, and then, with every mass set to 25 u, melted the middle of the stack at 5000 K, held it at 3200 K for 4.5 ps, cooled it to 1400 K in 9 ps and then to 100 K, and relaxed it. r²SCAN at 500 eV (PAW, Γ point, dipole correction) then relaxed it for up to 12 steps, towards 0.12 eV/Å. Atoms tagged 0 stayed where the potentials put them, and those tagged 2 moved as one body. The undoped stacks' and crystalline oxides' values were calculated beforehand in the DFT code, with the same PAW files. A threshold shift is the vacuum step of a blank, which is the same stack with a layer of HfO₂, less this stack's.", "check_against_measurements": "This method missed its check: for six elements, differences between mean shifts were 0.32 V off, where 0.25 was allowed and predicting no change gives 0.44. That supports a large change's direction, and not its size. The other quantities are unchecked. No measured shift was compared for Be. No measured shift was compared for Ca.", "limits": "There is no silicon channel, gate metal or fixed charge, and the layer was put at the interface by hand. The potentials have no explicit long-range electrostatics. PET-MAD's energies favour large dipoles more than r²SCAN's do, so it probably exaggerates differences between layers. The slab's free faces can set its gap. The melt's height is fixed by an assumed volume for each oxide, which the added thickness mostly repeats.", "note": "This is one small glass. Its step scatters from glass to glass by 0.6 to 1.2 V, depending on the layer, so only the mean of many is a prediction. A state's shares are as the DFT code divides it among the atoms, and another division would give other shares.", "zero_of_the_shifts": "The blank only adds HfO₂ to HfO₂, which should shift nothing, yet its vacuum step lies 0.26 ± 0.05 V from that of the stack with no layer, for an unknown cause. So the zero of these shifts is unsure by about that much, and those from the blank were mostly more negative than the measured ones. This layer's mean shift is negative from the blank and positive from the stack with no layer, so the calculation doesn't show which way it moves a threshold.", "threshold_shift_of_all_cells_V": {"mean": -0.222, "standard_error": 0.069, "cells": 128, "mean_from_the_stack_with_no_layer": 0.042}, "r2SCAN": {"vacuum_step_hafnia_less_silica_eV": -1.387, "slab_gap_eV": 4.56, "highest_filled_state_shares": {"Si": 0.01, "O": 0.95, "Hf": 0.04, "Ca": 0.0, "Be": 0.0}, "lowest_empty_state_shares": {"Si": 0.0, "O": 0.4, "Hf": 0.6, "Ca": 0.0, "Be": 0.0}, "threshold_shift_V": -0.031, "largest_force_left_eV_per_angstrom": 0.102, "dopants": {"Be": {"effective_coordination_number": 3.13, "oxygen_bond_angstrom": 1.567, "share_of_its_oxygens_on_Si": 0.38, "share_of_its_oxygens_on_Hf": 0.69}, "Ca": {"effective_coordination_number": 5.04, "oxygen_bond_angstrom": 2.393, "share_of_its_oxygens_on_Si": 0.73, "share_of_its_oxygens_on_Hf": 0.36}}, "Si_O_Si_bridges": 42, "oxygens_on_one_Si": 12, "O_O_bonds": 0}, "structure_from_the_learned_potentials": {"cell_angstrom": [10.5, 10.5, 28.0], "elements": "Si O O Si Si Si Si O O Si Si O Si O O O O O O Si O O Si O O O O Si O Si O Si O O O O O O Si O O O Si O Si O Si Si O Si O Si Si O O Si O O O O O O O Si O Si O O O O O O O O O Hf Hf Hf O O O Hf O Hf O Hf O Hf Hf Hf O O O Hf O O Hf Hf O O Hf Hf O O O Hf O O Hf O O Hf O O O O O Hf Hf O O Hf O O Hf O O Hf Hf O O O O O O O O O O O Hf O O O O O O O Ca Be Be O O Be Be Be Be O O Ca", "tags": "0001100000110101011101100110010111110111010011111000110111100100101010101212122222122221221121121121212111221112112121221122122221112112112111221111111111111111", "positions_angstrom": [[0.76, 0.581, 5.946], [4.452, 4.374, 8.112], [8.65, 3.185, 6.836], [6.36, 6.047, 13.681], [9.581, 4.229, 10.628], [4.683, 7.5, 6.646], [5.706, 1.906, 6.039], [0.191, 9.733, 6.653], [2.17, 0.05, 5.294], [8.631, 1.666, 6.246], [6.677, 7.536, 10.406], [7.423, 6.961, 11.661], [9.533, 9.768, 7.796], [1.658, 0.022, 17.972], [4.379, 6.017, 6.033], [7.386, 2.028, 13.076], [1.183, 1.844, 6.872], [1.301, 0.872, 10.908], [8.117, 3.614, 11.079], [7.137, 2.421, 11.542], [5.341, 3.475, 5.774], [5.528, 10.137, 9.429], [6.118, 9.147, 13.388], [3.704, 10.429, 7.549], [3.813, 7.754, 8.002], [9.862, 1.362, 12.676], [9.618, 5.605, 11.463], [9.352, 4.511, 7.439], [2.787, 3.875, 6.136], [4.685, 4.052, 11.977], [4.206, 8.718, 5.656], [8.844, 2.013, 13.765], [10.427, 9.876, 9.18], [7.082, 10.487, 17.06], [5.677, 9.855, 11.975], [0.262, 3.239, 11.06], [7.197, 1.58, 5.496], [3.959, 3.729, 13.358], [3.585, 3.446, 9.224], [7.525, 8.976, 10.349], [8.646, 0.603, 7.489], [3.708, 4.228, 10.659], [1.56, 3.396, 7.083], [2.054, 3.38, 8.628], [3.591, 8.013, 9.651], [5.683, 5.274, 12.374], [2.024, 7.971, 12.172], [0.713, 1.976, 11.955], [2.668, 9.409, 9.676], [7.62, 7.162, 7.794], [9.89, 1.242, 5.253], [4.726, 0.668, 8.579], [6.546, 10.224, 10.674], [1.674, 2.424, 13.129], [8.622, 8.436, 7.792], [1.198, 9.928, 10.204], [7.13, 6.604, 9.195], [3.969, 1.856, 9.434], [5.76, 7.569, 13.591], [9.582, 4.357, 9.035], [0.354, 4.46, 6.804], [1.148, 7.123, 13.263], [4.675, 0.869, 5.319], [4.265, 4.461, 6.488], [2.878, 1.11, 15.214], [3.661, 10.243, 5.924], [2.75, 7.232, 10.88], [8.454, 5.859, 7.21], [9.714, 9.941, 17.003], [5.608, 1.663, 7.656], [7.375, 1.09, 10.641], [6.298, 7.531, 6.908], [8.714, 1.201, 15.168], [6.512, 1.492, 22.744], [4.245, 3.566, 16.682], [5.074, 1.491, 21.219], [8.606, 10.27, 18.662], [10.33, 4.986, 21.214], [6.187, 10.24, 20.932], [8.957, 4.985, 22.683], [3.661, 6.746, 20.739], [10.324, 1.49, 21.216], [9.762, 3.276, 16.955], [5.072, 8.492, 21.224], [3.659, 10.244, 20.736], [7.66, 10.239, 22.317], [8.919, 3.231, 20.731], [3.664, 6.616, 18.663], [7.662, 6.739, 22.317], [7.663, 3.236, 22.315], [10.11, 8.519, 19.132], [7.226, 2.943, 16.758], [3.701, 8.496, 22.696], [8.484, 9.613, 15.363], [4.951, 4.83, 19.019], [8.912, 6.741, 20.732], [3.501, 10.119, 18.622], [0.775, 8.624, 17.373], [1.26, 8.491, 22.744], [9.924, 4.98, 19.156], [2.41, 6.741, 22.321], [8.65, 3.414, 18.598], [6.196, 3.239, 20.923], [4.329, 1.461, 18.93], [2.396, 8.15, 18.455], [3.414, 3.376, 18.523], [0.946, 3.238, 20.924], [6.518, 4.987, 22.744], [2.75, 2.995, 14.698], [9.136, 3.448, 14.441], [8.009, 5.876, 13.657], [2.412, 3.238, 22.318], [1.666, 2.62, 17.782], [5.34, 9.925, 14.537], [0.939, 6.74, 20.931], [4.884, 8.566, 19.128], [0.937, 10.242, 20.93], [8.956, 6.72, 18.567], [2.408, 10.242, 22.32], [8.953, 8.491, 22.687], [7.377, 8.073, 15.913], [3.402, 9.799, 14.938], [3.703, 1.491, 22.693], [3.668, 3.237, 20.735], [5.879, 4.756, 16.903], [6.188, 6.742, 20.933], [1.266, 4.988, 22.744], [10.324, 8.491, 21.216], [5.079, 4.988, 21.22], [9.986, 8.663, 14.473], [5.09, 6.713, 17.183], [10.149, 6.944, 16.978], [8.909, 10.241, 20.73], [2.425, 5.15, 18.444], [7.6, 8.391, 18.627], [6.513, 8.49, 22.747], [4.282, 9.607, 16.838], [10.118, 1.412, 19.065], [1.26, 1.494, 22.745], [1.851, 8.57, 15.599], [6.056, 8.57, 17.271], [5.612, 2.837, 11.422], [3.706, 4.99, 22.689], [8.953, 1.486, 22.689], [0.81, 8.858, 11.395], [7.71, 9.45, 13.447], [5.957, 5.295, 15.046], [2.893, 9.004, 13.075], [9.277, 8.276, 12.302], [0.802, 3.515, 16.849], [0.918, 1.343, 18.227], [7.587, 1.603, 18.831], [7.617, 5.196, 18.046], [6.962, 1.518, 17.412], [8.262, 5.779, 12.142], [8.686, 2.812, 15.882], [0.912, 8.174, 14.434], [5.086, 7.764, 10.286], [1.366, 4.123, 15.558], [10.081, 5.468, 14.791]]}, "structure_after_r2SCAN": {"cell_angstrom": [10.5, 10.5, 28.0], "elements": "Si O O Si Si Si Si O O Si Si O Si O O O O O O Si O O Si O O O O Si O Si O Si O O O O O O Si O O O Si O Si O Si Si O Si O Si Si O O Si O O O O O O O Si O Si O O O O O O O O O Hf Hf Hf O O O Hf O Hf O Hf O Hf Hf Hf O O O Hf O O Hf Hf O O Hf Hf O O O Hf O O Hf O O Hf O O O O O Hf Hf O O Hf O O Hf O O Hf Hf O O O O O O O O O O O Hf O O O O O O O Ca Be Be O O Be Be Be Be O O Ca", "tags": "0001100000110101011101100110010111110111010011111000110111100100101010101212122222122221221121121121212111221112112121221122122221112112112111221111111111111111", "positions_angstrom": [[0.76, 0.581, 5.946], [4.452, 4.374, 8.112], [8.65, 3.185, 6.836], [6.27, 5.73, 13.782], [9.489, 4.09, 10.617], [4.683, 7.5, 6.646], [5.706, 1.906, 6.039], [0.191, 9.733, 6.653], [2.17, 0.05, 5.294], [8.631, 1.666, 6.246], [6.626, 7.4, 10.402], [7.296, 6.732, 11.651], [9.533, 9.768, 7.796], [1.573, -0.615, 18.032], [4.379, 6.017, 6.033], [7.288, 1.836, 13.092], [1.183, 1.844, 6.872], [1.265, 0.72, 10.986], [7.983, 3.514, 11.071], [7.052, 2.271, 11.565], [5.341, 3.475, 5.774], [5.466, 10.114, 9.471], [6.072, 8.833, 13.402], [3.704, 10.429, 7.549], [3.813, 7.754, 8.002], [9.74, 1.087, 12.69], [9.511, 5.439, 11.494], [9.352, 4.511, 7.439], [2.787, 3.875, 6.136], [4.567, 3.824, 12.039], [4.206, 8.718, 5.656], [8.709, 1.632, 13.818], [10.407, 9.827, 9.188], [7.006, 9.873, 17.124], [5.686, 9.628, 12.014], [0.083, 3.011, 11.069], [7.197, 1.58, 5.496], [3.802, 3.456, 13.392], [3.579, 3.433, 9.22], [7.477, 8.829, 10.343], [8.646, 0.603, 7.489], [3.669, 4.132, 10.694], [1.56, 3.396, 7.083], [2.054, 3.38, 8.628], [3.564, 7.945, 9.636], [5.57, 5.015, 12.471], [2.009, 7.776, 12.11], [0.569, 1.778, 12.001], [2.635, 9.33, 9.696], [7.62, 7.162, 7.794], [9.89, 1.242, 5.253], [4.726, 0.668, 8.579], [6.509, 10.075, 10.704], [1.475, 2.246, 13.207], [8.622, 8.436, 7.792], [1.156, 9.806, 10.235], [7.107, 6.535, 9.157], [3.95, 1.845, 9.411], [5.666, 7.261, 13.671], [9.582, 4.357, 9.035], [0.354, 4.46, 6.804], [1.141, 6.871, 13.139], [4.675, 0.869, 5.319], [4.265, 4.461, 6.488], [2.804, 0.704, 15.154], [3.661, 10.243, 5.924], [2.703, 7.086, 10.779], [8.454, 5.859, 7.21], [9.63, 9.353, 17.04], [5.608, 1.663, 7.656], [7.342, 0.946, 10.675], [6.298, 7.531, 6.908], [8.565, 0.69, 15.146], [6.397, 0.826, 22.795], [4.125, 3.025, 16.675], [4.959, 0.825, 21.269], [8.526, 9.639, 18.716], [10.214, 4.321, 21.265], [6.071, 9.574, 20.982], [8.842, 4.32, 22.733], [3.545, 6.081, 20.79], [10.209, 0.825, 21.266], [9.66, 2.575, 17.066], [4.956, 7.827, 21.275], [3.543, 9.578, 20.787], [7.544, 9.574, 22.367], [8.803, 2.565, 20.782], [3.554, 5.972, 18.718], [7.547, 6.073, 22.367], [7.548, 2.57, 22.365], [10.037, 7.874, 19.159], [7.108, 2.327, 16.858], [3.586, 7.83, 22.747], [8.382, 9.075, 15.408], [4.877, 4.174, 19.043], [8.797, 6.075, 20.782], [3.415, 9.472, 18.659], [0.69, 8.024, 17.354], [1.145, 7.826, 22.794], [9.809, 4.33, 19.204], [2.294, 6.075, 22.372], [8.514, 2.791, 18.662], [6.08, 2.574, 20.974], [4.244, 0.814, 18.971], [2.307, 7.494, 18.412], [3.336, 2.732, 18.552], [0.831, 2.573, 20.974], [6.403, 4.321, 22.795], [2.653, 2.63, 14.758], [8.995, 2.998, 14.631], [7.905, 5.535, 13.635], [2.296, 2.573, 22.368], [1.575, 1.981, 17.846], [5.309, 9.63, 14.555], [0.823, 6.075, 20.981], [4.779, 7.921, 19.175], [0.821, 9.576, 20.981], [8.886, 6.093, 18.622], [2.292, 9.576, 22.371], [8.838, 7.825, 22.737], [7.271, 7.522, 15.916], [3.372, 9.397, 14.956], [3.587, 0.826, 22.743], [3.552, 2.572, 20.786], [5.788, 4.183, 16.928], [6.072, 6.076, 20.984], [1.15, 4.322, 22.794], [10.208, 7.826, 21.267], [4.963, 4.322, 21.27], [9.883, 8.037, 14.579], [4.983, 6.104, 17.248], [10.065, 6.321, 17.007], [8.794, 9.576, 20.78], [2.336, 4.484, 18.57], [7.517, 7.742, 18.654], [6.398, 7.824, 22.797], [4.226, 9.035, 16.861], [10.034, 0.73, 19.128], [1.145, 0.828, 22.796], [1.792, 8.132, 15.58], [5.969, 7.943, 17.316], [5.508, 2.625, 11.472], [3.591, 4.324, 22.739], [8.837, 0.82, 22.74], [0.775, 8.688, 11.386], [7.684, 9.024, 13.474], [5.931, 4.882, 15.118], [2.917, 8.738, 13.046], [9.308, 7.811, 12.325], [0.688, 2.899, 16.945], [0.818, 0.702, 18.27], [7.487, 0.961, 18.916], [7.531, 4.611, 18.056], [6.847, 0.891, 17.505], [8.083, 5.488, 12.103], [8.566, 2.206, 15.987], [0.861, 7.726, 14.421], [5.045, 7.672, 10.276], [1.233, 3.636, 15.711], [9.873, 5.025, 14.974]]}, "run_times": ["melt and quench of 2 cells with the learned potential PET-MAD, 64 runs (160 atoms): 3,147 to 11,234 s each on 4 vCPUs (AMD EPYC, Intel Xeon).", "r²SCAN relaxation, 128 runs (160 atoms): 100 to 1,109 s each on 16 vCPUs (AMD EPYC, Intel Xeon).", "HSE06 single point, 4 runs (160 atoms): 388 to 697 s each on 16 vCPUs (AMD EPYC, Intel Xeon)."]}